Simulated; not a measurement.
{"formula": "Ba2ZnHfS5", "space_group": "Cmc2_1", "property": "Pockels effect", "method": {"name": "r²SCAN perturbation theory for χ⁽²⁾, the Raman tensors and the Born charges, and r²SCAN+rVV10 finite displacements for the vibrations at Γ, in a clamped cell at 0 K and at low optical frequency", "program": "The DFT code, with our own scripts for combining those by Veithen, Gonze and Ghosez's formula", "known_error": "In our tests on three crystals whose gaps in r²SCAN are under 1.5 eV, CdSe's r was 0.9 times the measured one, GaAs's 1.4 times, and CuCl's had the wrong sign."}, "notes": ["r is in Voigt's notation, with x, y and z along a, b and c. Symmetry gives the entries that aren't listed, and all change sign in the inverted crystal.", "Each largest value is over all polarisations of the light and directions of the field. The field's sense, which isn't given, is the one that makes r positive, and its parts' signs follow that.", "A field E changes the refractive index n by −n³rE/2.", "The values leave out spin–orbit coupling.", "The remaining notes are on the crystal's structure and ground state.", "The gap in r²SCAN+rVV10 is typically 20 to 30% too narrow, by our tests."], "values": {"largest_r_pm_per_V": 1.63, "largest_n3r_pm_per_V": 22.8, "largest_n3r_over_the_permittivity_along_the_field_pm_per_V": 1.38, "of_the_largest_r": {"light_polarised": "at θ = 49° from z and φ = 0° from x", "field": "at θ = 75° from z and φ = 0° from x", "electrons_part_pm_per_V": 0.37, "ions_part_pm_per_V": 1.26, "clamped_permittivity_along_the_field": 34.2, "vibrations_that_give_most": [{"frequency_cm-1": 50, "part_pm_per_V": 1.14, "kinetic_energy": "71% on Hf and 23% on Ba"}, {"frequency_cm-1": 207, "part_pm_per_V": 0.44, "kinetic_energy": "87% on S and 12% on Ba"}, {"frequency_cm-1": 80, "part_pm_per_V": -0.36, "kinetic_energy": "57% on Zn, 22% on Ba and 20% on S"}]}, "of_the_largest_n3r_over_the_permittivity": {"light_polarised": "along a", "field": "along c", "refractive_index": 2.505, "r_pm_per_V": 1.17, "electrons_part_pm_per_V": 0.31, "ions_part_pm_per_V": 0.86, "clamped_permittivity_along_the_field": 13.4, "vibrations_that_give_most": [{"frequency_cm-1": 44, "part_pm_per_V": 0.53, "kinetic_energy": "35% on Hf, 29% on Ba, 25% on S and 11% on Zn"}, {"frequency_cm-1": 209, "part_pm_per_V": 0.3, "kinetic_energy": "76% on S and 22% on Hf"}]}, "r_pm_per_V": {"r51": 1.59, "r13": 1.17, "r33": -0.6, "r23": -0.38, "r42": 0.19}, "electrons_parts_pm_per_V": {"r51": 0.37, "r13": 0.31, "r33": -0.28, "r23": -0.16, "r42": -0.18}, "ions_parts_pm_per_V": {"r51": 1.22, "r13": 0.86, "r33": -0.32, "r23": -0.22, "r42": 0.37}, "refractive_indices_for_light_polarised": {"along a": 2.505, "along b": 2.379, "along c": 2.275}}, "structure": {"cell": {"a": 3.94, "b": 17.849, "c": 12.592}, "sites": [["Ba", "4a", 0, 0.1128, 0], ["Ba", "4a", 0, 0.1273, 0.3781], ["Zn", "4a", 0, 0.443, 0.2429], ["Hf", "4a", 0, 0.2086, 0.6736], ["S", "4a", 0, 0.0627, 0.6437], ["S", "4a", 0, 0.2881, 0.0408], ["S", "4a", 0, 0.3063, 0.3105], ["S", "4a", 0, 0.3457, 0.6857], ["S", "4a", 0, 0.499, 0.4028]], "relaxed_in": "r²SCAN+rVV10", "starting_structure": "a calculated one from the Alexandria database"}, "ground_state": {"method": "r²SCAN+rVV10", "program": "dft", "energy_above_hull_meV_per_atom": 33, "magnetic_order": "none"}, "notes_on_the_results": {"notes": ["The electrons' response keeps r²SCAN's own gap, which is about 1.3 eV on its k-mesh, though a mesh can miss the band edges. The cell is clamped, as above its acoustic resonances, so the part that a piezoelectric strain adds is left out.", "The product n³r is largest for about the same light and field as r."]}, "run_times": {"this_property": ["r²SCAN DFPT Raman tensors and χ⁽²⁾ with their ground state (18 atoms, 24 k-points, 192-point k-mesh for the density and further k-points of its own for the field's response): 25 min on 16 vCPUs (Intel Xeon).", "r²SCAN+rVV10 finite-difference Γ-point phonons with their ground state (18 atoms, 81 k-points): 11 min on 16 vCPUs (Intel Xeon).", "r²SCAN DFPT permittivity and Born charges with their ground state (18 atoms, 81 k-points, further k-points of its own for the field's response): 66 s on 16 vCPUs (AMD EPYC).", "Together these used 9.8 vCPU-hours."]}}